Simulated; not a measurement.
{"formula": "KTl2SbF6", "space_group": "P2_1/c", "property": "Mössbauer parameters", "of": {"nucleus": "121Sb"}, "method": {"name": "r²SCAN", "program": "dft", "known_error": "In our tests its isomer shifts missed 16 measured ones by 0.5 mm/s on average, and its quadrupole couplings missed 83 measured ones of various elements, three of them Sb's, by 10% in the median."}, "notes": ["The parameters are for atoms at rest. Velocities are for the γ ray of 37.13 keV. The coupling is eQVzz, for the ground level's tabulated quadrupole moment Q of −543 mb (Stone, IAEA, INDC(NDS)-0833, 2021).", "The isomer shift is against InSb, from the density at the nucleus by a straight line that is fitted to the measured shifts of 16 sites. In our tests that line put InSb itself at +0.47 mm/s, and not at zero. How well it ranks similar crystals hasn't been tested.", "Spin–orbit coupling is left out, which can move the gradients at and beside Tl and Sb. In our tests it moved some heavy elements' by next to nothing, and Bi's in Bi₂Se₃ by over half.", "The remaining notes are on the crystal's structure and ground state.", "Without spin–orbit coupling, the gap in r²SCAN of a halide of Tl or Pb is typically about 10% too narrow.", "With spin–orbit coupling a gap in r²SCAN is usually too narrow, so it needn't be nearer the real one than the gap without."], "structure": {"cell": {"a": 6.347, "b": 6.769, "c": 11.167, "beta": 124.02}, "sites": [["K", "2a", 0, 0, 0], ["Tl", "4e", 0.2293, 0.0443, 0.7401], ["Sb", "2d", 0.5, 0, 0.5], ["F", "4e", 0.1778, 0.1676, 0.4737], ["F", "4e", 0.2571, 0.7362, 0.4371], ["F", "4e", 0.3644, 0.052, 0.2722]], "relaxed_in": "r²SCAN", "starting_structure": "a calculated one from the Alexandria database"}, "values": {"sites": {"Sb": {"isomer_shift_mm_per_s": -12.43, "quadrupole_coupling_mm_per_s": 0.97, "Vzz_1e21_V_per_m2": -2.22, "asymmetry": 0.43, "Vzz_axis": "at 28° to its shortest bond (to F)"}}}, "ground_state": {"method": "r²SCAN", "program": "dft", "energy_above_hull_meV_per_atom": 94, "magnetic_order": "none"}, "notes_on_the_results": {"notes": ["By Löwdin's projections, Sb's valence shell holds 1.88 s and 1.35 p electrons, of which the p orbital along the axis of Vzz holds 0.46 electrons, and the two across it 0.45 each on average. These counts move charge from anions to cations, so they compare only between sites with like neighbours, and to about 0.03 electron. In our tests an imbalance of under 0.2 electron followed the gradient poorly. In a few test crystals an s electron was worth about −19 mm/s of shift, and a p electron +1."]}, "run_times": {"this_property": ["r²SCAN single point with electric field gradients (20 atoms, 96 k-points): 6 s on 16 vCPUs (AMD EPYC).", "r²SCAN single point (20 atoms, 96 k-points): 16 s on 16 vCPUs (Intel Xeon).", "Together these used 5.9 vCPU-minutes."]}}